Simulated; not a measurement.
{"formula": "CsSm(CO3)2", "space_group": "C2/c", "property": "point defect", "of": {"defect": "interstitial Sm"}, "method": {"name": "HSE06 supercell at one k-point, with the atoms held where r²SCAN left them after a search in PBEsol, and corrected for its size, with the 4f electrons of Sm held in the core, as many as Sm³⁺ has", "program": "VASP 6.6.1, with our DFT code for the band gap and the permittivities, and pydefect 0.10.1 for the correction", "known_error": "This sort of defect wasn't checked systematically, but donors' levels deeper than 0.1 eV were 0.3 eV from measured ones on average, and anion vacancies' 0.5 eV; any level at which the 4f shell of Sm gains or loses an electron is missing, and so is any charge that needs one."}, "notes": ["Charges from +3 to +1 were calculated, in a supercell of 80 atoms whose images lie 9.5 Å apart. There, at one mean-value k-point, away from Γ, VASP relaxed eight defect structures with PBEsol, and then, with r²SCAN, the best at each charge that the defect held. A relaxation stops, often at its first step in the second functional, once it is predicted to gain under 4 meV more in the first or 8 meV in the second, and that gain is counted. One that runs out of steps may have up to 50 meV left. The size correction (after Kumagai and Oba) uses a static permittivity of 7.7 to 8.0 by axis.", "Only its likeliest places were calculated, so a lower one may have been missed. Only the nearest neighbours are listed, so longer bonds may be left out.", "The remaining notes are on the crystal's structure and ground state.", "Sm is calculated as trivalent, with its 4f electrons held in the core, so their moment and levels are left out. Its PAW file is pslibrary's, regenerated with an added f projector that was set by agreement with VASP.", "Sm's empty 4f level may really lie below the conduction band, and narrow the gap.", "The gap in r²SCAN is usually too narrow, unless a real 4f level lies inside it."], "caution": "Some of these results are doubtful; see the notes after them.", "values": {"host_band_gap_eV": 6.05, "stable_charges": null, "transition_levels": [{"charges": "+3/+1", "above_valence_band_eV": 3.57, "below_conduction_band_eV": 2.47}, {"charges": "+1/0", "above_valence_band_eV": null, "below_conduction_band_eV": null}]}, "structure": {"cell": {"a": 9.132, "b": 9.396, "c": 7.411, "beta": 111.13}, "sites": [["Cs", "4e", 0, 0.1, 0.25], ["Sm", "4e", 0, 0.5951, 0.25], ["C", "8f", 0.2207, 0.3739, 0.2401], ["O", "8f", 0.0855, 0.3811, 0.0971], ["O", "8f", 0.1779, 0.2202, 0.753], ["O", "8f", 0.2438, 0.4671, 0.3742]], "relaxed_in": "r²SCAN", "starting_structure": "a calculated one from the Alexandria database"}, "ground_state": {"method": "r²SCAN", "program": "our DFT code", "energy_above_hull_meV_per_atom": 13, "magnetic_order_without_4f_moments": "none"}, "notes_on_the_results": {"notes": ["VASP then ran HSE06 on three of the defect's structures and on the perfect cell, with the atoms held. Those are the states that were stable in r²SCAN or might become so, and the hybrid hasn't tested any other charge. The valence-band top is the perfect cell's highest level, moved by r²SCAN's step from its k-point to the true top, and the gap of 6.0 eV is HSE06's by our DFT code. The 4f electrons of Sm are held in the core, so any band edge, level or trapping that they would bring is left out.", "The study in r²SCAN has these doubts. No charge more negative than +1 was calculated. The defect may rearrange again to take more carriers, so which of those are stable isn't known. The hybrid ran only on its structures, so a level beside a charge of 0 isn't settled here either.", "As the Fermi level rises through the gap, the defect's charge seems to go from +3 to +1, then 0. (+3/+1) lies 3.57 eV above the valence-band top and 2.47 eV below the conduction-band bottom. It takes more than one electron at once, but there the charge +2 lies 0.08 eV higher, so near that a negative U isn't shown. (+1/0) isn't settled: at a charge of 0, its electron might trap itself in so polar a crystal, and no distortion that would trap it was calculated. It isn't known whether the defect can turn negative.", "Counting from the valence-band top, the study from r²SCAN's energies, in the same gap, has (+3/+1) at 3.47 eV; (+1/0) not settled. Not all of that study's levels are settled.", "At a charge of +3, it has 7 O at 2.23 to 2.50 Å, and one Cs atom has moved 1.0 Å away from it. At a charge of +1, it has 6 O at 2.30 to 2.57 Å and 1 C at 2.32 Å, and 2 Cs atoms have moved 0.6 to 0.8 Å away from it.", "HSE06 often makes so wide a gap too narrow, by a few tenths of an eV or, in the widest, by over 2 eV, so levels may lie further from one edge or both than is given, and one just inside the true gap may be missed.", "The remaining notes are on the crystal's structure and ground state.", "The crystal lies 13 meV per atom above another structure of this formula, one built by analogy with a form of CsPrC₂O₆, in space group P-1."]}, "run_times": {"this_property": ["Our DFT code, r²SCAN single point (20 atoms, 36 k-points): 16 s on 4 vCPUs (Intel Xeon).", "Our DFT code, HSE06 single point with band energies (20 atoms, 18 k-points, bands at 1 k-point): 37 s on 16 vCPUs (AMD EPYC).", "Our DFT code, r²SCAN single point with band energies (20 atoms, 63 k-points, bands at 4 k-points): 33 s on 4 vCPUs (Intel Xeon).", "Our DFT code, r²SCAN DFPT Γ-point phonons, permittivity and Born charges with their ground state (20 atoms, 36 k-points): 3.6 min on 16 vCPUs (AMD EPYC).", "pydefect, finite-size charge corrections, 14 runs: 2 to 4 s each on 4 vCPUs, summing to 38 s.", "Its runs, timed or not, include those on the perfect crystal, and the semilocal search for the defect's structures."]}}